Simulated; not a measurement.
{"material": "RhO₂ on AlGaN₂(0001)", "family": "contacts to nitride semiconductors", "design": {"semiconductor": "AlGaN2", "face": "(0001)", "contact": "RhO2"}, "name": "RhO₂ on AlGaN₂(0001)", "semiconductor": "AlGaN2", "semiconductor_face": "(0001)", "contact": "RhO2", "contact_structure": "relaxed from COD 1538934", "contact_space_group": "P4_2/mnm", "spin": "none, so any magnetic order is left out", "terminating_element": null, "segregated_element": null, "method": "Periodic cells of alternating semiconductor and contact, each with two interfaces and its own orientation of the contact, which takes the strain. The learned potential PET-MAD chose each cell's endings and arrangement. Our DFT code then relaxed all but the semiconductor's middle in r²SCAN (PAW, 480 eV). A barrier joins r²SCAN's Fermi level to the bulk's HSE06 band edges through the electrostatic potential in that middle, with spin–orbit coupling in the valence edge. It is the named face's, and the interface energy is the mean of that face's and the opposite one's. The interface energy is against the bulk semiconductor and the strained contact, whose strain energy is the learned potential's, at the chemical potentials given, which are in the middle of any range that is left free, and against the pure element for any added atoms. That with no reservoir has each cell at the potentials that favour it least, of those that the two crystals allow with the difference between the two mixed elements held as given. A relaxation has settled once its forces are under 0.12 eV/Å and the next step promises under 0.03 eV, or once they are under 0.35 eV/Å and two steps have gained under 0.03 eV.", "check_against_measurements": {"summary": "This method failed its comparison with measurements on such contacts. Against published electron barriers of 13 contacts on GaN and AlN, it was 1.16 eV off (root mean square), though studies of n-type and p-type layers differ by more than that among themselves. Within one study, the difference between two contacts was 1.00 eV off, which is worse than the 0.42 eV of predicting none. AlGaN₂, BN, most compounds and interface energies are unchecked. That comparison came before the search was made to favour stoichiometric faces, and a rerun of most of its cases was still worse than predicting none. The calculated gaps of GaN and AlN are 3.15 and 5.61 eV, against a measured 3.43 (Liu et al., MRS Proceedings) and 6.02 (Physical Review B 82, 075208, 2010). So these values are this method's, and aren't known to be a real contact's.", "properties": {}}, "notes": ["across this face the ordered alloy is a stack of pure planes, and each face is tried with only three of its four endings, so which parent compound's layer the contact meets, and a surplus of up to a plane, needn't be a preference", "on this polar face the barrier is rough, as the potential's slope in the semiconductor's middle is followed in a straight line to the face", "every interface is clean and at 0 K; the search lets the outer 3 to 4 Å of each crystal mix, which for a reactive metal can take up most or all of the contact, as that may be only 11 Å thick", "the search is short and can miss the lowest arrangement, and the barriers have no image lowering or band bending", "the k-mesh is shifted to leave out the zone's centre, so states at a band's very edge aren't sampled; a negative barrier means that the Fermi level lies in the band, and its size is rough", "VASP supplied the band edges' small steps from the k-mesh to the true extrema, and the spin–orbit shift", "the two mixed elements' chemical potentials differ as the energies of formation of AlN and GaN do, or as nearly as the contact allows", "in choosing the cells, any more or less N than a stoichiometric face has was priced at whichever end of the semiconductor's range of chemical potentials favours it least", "AlGaN₂ is an ordered crystal, which stands for the alloy with equal parts", "the search could add or remove outer atoms, so the element that meets the contact needn't be the one that usually ends this face"], "caution": "Some of these results are doubtful; see the notes after them.", "electron_barrier_eV": 1.73, "hole_barrier_eV": 2.46, "hse06_band_gap_eV": 4.18, "interface_energy_J_per_m2": -3.53, "interface_energy_with_no_reservoir_J_per_m2": -1.63, "values_are": "means over the cells", "cells_without_a_result": 0, "barrier_standard_error_eV": 0.27, "barrier_standard_error_is": "from the 0.27 eV by which such a contact's cells usually scatter", "chemical_potentials_against_the_elements_eV": {"Al": -2.6, "Ga": -0.65, "N": -0.65, "Rh": -1.43, "O": -0.71}, "cells": [{"contact_face": "(101)", "contact_strains_percent": [5.2, 0.1], "area_angstrom2": 51.4, "formula": "Al32Ga30N52O40Rh16", "electron_barrier_eV": 1.73, "hole_barrier_eV": 2.46, "interface_energy_J_per_m2": -3.53, "rough_electron_barrier_at_the_opposite_face_eV": 2.36, "k_mesh": [6, 4, 1], "largest_force_eV_per_angstrom": 0.054, "relaxation_settled": true, "thickest_mixed_layer_angstrom": 3.5, "contact_atoms": 56, "contact_atoms_over_3.6_angstrom_from_the_semiconductors": 16, "structure_from_the_learned_potential": {"lattice_angstrom": [[0.0, 5.448, 0.0], [-9.436, 0.0, 0.0], [0.184, -0.689, 35.858]], "species": ["Al", "O", "O", "O", "Rh", "Rh", "Al", "Rh", "Rh", "O", "O", "O", "O", "O", "O", "O", "Al", "O", "O", "Al", "Al", "Al", "Al", "Al", "N", "N", "N", "N", "N", "N", "Ga", "Ga", "Ga", "Ga", "Ga", "Ga", "N", "N", "N", "N", "N", "N", "Al", "Al", "Al", "Al", "Al", "Al", "N", "N", "N", "N", "N", "N", "Ga", "Ga", "Ga", "Ga", "Ga", "Ga", "N", "N", "N", "N", "N", "N", "Al", "Al", "Al", "Al", "Al", "Al", "N", "N", "N", "N", "N", "N", "Ga", "Ga", "Ga", "Ga", "Ga", "Ga", "N", "N", "N", "N", "N", "N", "Al", "Al", "Al", "Al", "Al", "Al", "N", "N", "N", "N", "N", "N", "Ga", "Ga", "Ga", "Ga", "Ga", "Ga", "Al", "Al", "N", "N", "N", "N", "N", "N", "Al", "Al", "Al", "Al", "N", "N", "N", "N", "Ga", "Ga", "O", "O", "Ga", "Ga", "Ga", "Ga", "O", "O", "O", "O", "O", "O", "Rh", "Rh", "Rh", "Rh", "O", "O", "O", "O", "O", "O", "O", "O", "Rh", "Rh", "Rh", "Rh", "O", "O", "O", "O", "O", "O", "O", "O", "Rh", "Rh", "Rh", "Rh", "O", "O", "O", "O"], "cartesian_positions_angstrom": [[-2.023, 5.042, -16.089], [-1.408, 3.303, -15.801], [-0.48, 0.507, -15.722], [-6.307, 3.448, -15.592], [-4.61, 4.155, -15.052], [-4.055, 1.452, -14.97], [-9.392, 2.29, -16.001], [-7.914, 4.631, -15.071], [-6.805, 1.5, -15.014], [-2.982, 5.214, -14.514], [-8.467, 2.42, -14.415], [-5.335, 4.262, -13.118], [-4.334, 1.098, -12.872], [-7.822, 4.969, -12.916], [-6.539, 1.965, -12.913], [-0.328, 3.556, -12.658], [-3.036, 5.294, -12.609], [-1.399, 0.832, -12.696], [-3.018, 3.466, -12.612], [-6.143, 0.233, -12.47], [-8.009, 3.025, -12.671], [-0.056, -0.223, -12.221], [-4.71, 2.774, -12.39], [-1.634, 2.532, -12.174], [-6.268, 0.04, -10.591], [-7.898, 2.76, -10.678], [-3.131, 5.42, -10.594], [-9.408, 0.004, -10.415], [-4.755, 2.726, -10.508], [-1.594, 2.68, -10.345], [-7.81, 4.534, -9.864], [-6.338, 1.852, -9.9], [-1.606, 4.536, -9.801], [-4.704, 4.55, -9.884], [-3.2, 1.765, -9.829], [-9.402, 1.841, -9.818], [-7.848, 4.532, -7.908], [-6.31, 1.818, -7.932], [-1.581, 4.543, -7.863], [-4.713, 4.545, -7.911], [-3.17, 1.8, -7.88], [-9.41, 1.823, -7.876], [-1.58, 2.712, -7.329], [-4.734, 2.726, -7.335], [-3.154, 5.447, -7.292], [-6.285, 0.005, -7.334], [-9.427, 5.447, -7.328], [-7.852, 2.729, -7.3], [-6.286, 5.454, -5.436], [-7.863, 2.728, -5.415], [-3.15, 5.445, -5.408], [-4.72, 2.729, -5.432], [0.004, -0.003, -5.432], [-1.574, 2.722, -5.431], [-7.86, 4.546, -4.759], [-9.44, 1.815, -4.762], [-4.72, 4.541, -4.757], [-6.289, 1.819, -4.759], [-1.571, 4.538, -4.762], [-3.146, 1.818, -4.762], [-7.864, 4.54, -2.798], [-9.436, 1.816, -2.798], [-4.718, 4.54, -2.798], [-6.291, 1.816, -2.798], [-1.573, 4.54, -2.798], [-3.145, 1.816, -2.798], [-6.291, 5.448, -2.226], [-7.864, 2.724, -2.226], [-3.145, 5.448, -2.226], [-4.718, 2.724, -2.226], [0.0, 0.0, -2.226], [-1.573, 2.724, -2.226], [-6.291, 5.448, -0.334], [-7.864, 2.724, -0.334], [-3.145, 5.448, -0.334], [-4.718, 2.724, -0.334], [0.0, 0.0, -0.334], [-1.573, 2.724, -0.334], [-7.864, 4.54, 0.334], [-9.436, 1.816, 0.334], [-4.718, 4.54, 0.334], [-6.291, 1.816, 0.334], [-1.573, 4.54, 0.334], [-3.145, 1.816, 0.334], [-7.864, 4.54, 2.3], [-9.436, 1.816, 2.3], [-4.718, 4.54, 2.3], [-6.291, 1.816, 2.3], [-1.573, 4.54, 2.3], [-3.145, 1.816, 2.3], [-6.291, 5.448, 2.872], [-7.864, 2.724, 2.872], [-3.145, 5.448, 2.872], [-4.718, 2.724, 2.872], [0.0, 0.0, 2.872], [-1.573, 2.724, 2.872], [-6.288, 5.446, 4.772], [-7.864, 2.735, 4.762], [-3.134, 5.458, 4.762], [-4.707, 2.72, 4.773], [0.006, 0.002, 4.778], [-1.566, 2.72, 4.775], [-7.86, 4.538, 5.437], [-9.421, 1.821, 5.427], [-4.698, 4.546, 5.407], [-6.297, 1.824, 5.406], [-1.575, 4.54, 5.421], [-3.134, 1.814, 5.441], [-3.125, -0.006, 7.984], [-7.846, 2.726, 7.986], [-4.676, 4.553, 7.371], [-6.3, 1.823, 7.364], [0.039, 1.822, 7.4], [-1.576, 4.529, 7.39], [-3.135, 1.808, 7.44], [-7.868, 4.544, 7.428], [-4.746, 2.739, 7.919], [-6.246, 0.011, 7.911], [-0.035, 0.006, 7.965], [-1.526, 2.718, 7.955], [-4.842, 2.739, 9.77], [-6.159, 0.013, 9.761], [-0.135, -0.088, 9.839], [-1.438, 2.647, 9.826], [-7.833, 4.762, 10.337], [-3.177, 2.05, 10.35], [-7.876, 2.811, 9.89], [-3.16, 0.092, 9.902], [-1.517, 4.302, 10.808], [-0.089, 1.564, 10.817], [-6.286, 1.768, 10.655], [-4.745, 4.487, 10.674], [-7.825, 0.776, 11.61], [-3.218, 3.499, 11.628], [-0.907, 1.959, 12.49], [-0.7, 4.672, 12.491], [-5.78, 2.145, 12.452], [-5.238, 4.848, 12.473], [-1.943, 0.482, 13.412], [-9.084, 3.208, 13.41], [-6.735, 0.556, 13.31], [-4.287, 3.266, 13.339], [-3.449, 1.569, 13.98], [-7.56, 4.303, 13.944], [-8.176, 1.6, 14.111], [-2.859, 4.332, 14.126], [-5.84, 0.349, 15.029], [-1.173, 0.371, 15.211], [-5.204, 3.072, 15.044], [-0.449, 3.096, 15.199], [-2.019, 4.116, 15.871], [-6.692, 4.138, 15.731], [-4.348, 1.416, 15.754], [-9.025, 1.397, 15.847], [-3.569, 5.174, 16.493], [-8.219, 5.132, 16.431], [-2.83, 2.402, 16.455], [-7.447, 2.418, 16.458], [-5.914, 4.083, 17.558], [-1.294, 4.104, 17.828], [-5.116, 1.361, 17.578], [-0.362, 1.329, 17.772], [-2.093, 2.236, 18.271], [-6.625, 2.398, 18.225], [-4.417, 5.094, 18.255], [-8.973, 4.988, 18.237], [-3.473, 3.509, 19.05], [-8.177, 3.331, 18.982], [-2.924, 0.594, 19.131], [-7.57, 0.826, 19.073]]}, "structure_relaxed_in_r2scan": {"lattice_angstrom": [[0.0, 5.448, 0.0], [-9.436, 0.0, 0.0], [0.188, -0.757, 35.853]], "species": ["Al", "O", "O", "O", "Rh", "Rh", "Al", "Rh", "Rh", "O", "O", "O", "O", "O", "O", "O", "Al", "O", "O", "Al", "Al", "Al", "Al", "Al", "N", "N", "N", "N", "N", "N", "Ga", "Ga", "Ga", "Ga", "Ga", "Ga", "N", "N", "N", "N", "N", "N", "Al", "Al", "Al", "Al", "Al", "Al", "N", "N", "N", "N", "N", "N", "Ga", "Ga", "Ga", "Ga", "Ga", "Ga", "N", "N", "N", "N", "N", "N", "Al", "Al", "Al", "Al", "Al", "Al", "N", "N", "N", "N", "N", "N", "Ga", "Ga", "Ga", "Ga", "Ga", "Ga", "N", "N", "N", "N", "N", "N", "Al", "Al", "Al", "Al", "Al", "Al", "N", "N", "N", "N", "N", "N", "Ga", "Ga", "Ga", "Ga", "Ga", "Ga", "Al", "Al", "N", "N", "N", "N", "N", "N", "Al", "Al", "Al", "Al", "N", "N", "N", "N", "Ga", "Ga", "O", "O", "Ga", "Ga", "Ga", "Ga", "O", "O", "O", "O", "O", "O", "Rh", "Rh", "Rh", "Rh", "O", "O", "O", "O", "O", "O", "O", "O", "Rh", "Rh", "Rh", "Rh", "O", "O", "O", "O", "O", "O", "O", "O", "Rh", "Rh", "Rh", "Rh", "O", "O", "O", "O"], "cartesian_positions_angstrom": [[-2.001, 5.129, -16.098], [-1.38, 3.39, -15.792], [-0.476, 0.609, -15.748], [-6.302, 3.503, -15.587], [-4.586, 4.164, -15.041], [-4.068, 1.461, -14.952], [-9.357, 2.409, -16.081], [-7.908, 4.719, -15.027], [-6.773, 1.521, -15.024], [-2.964, 5.253, -14.516], [-8.436, 2.486, -14.457], [-5.35, 4.248, -13.095], [-4.334, 1.092, -12.833], [-7.801, 4.97, -12.876], [-6.544, 1.946, -12.892], [-0.317, 3.551, -12.634], [-3.041, 5.284, -12.605], [-1.421, 0.826, -12.689], [-3.024, 3.453, -12.619], [-6.132, 0.236, -12.445], [-7.993, 3.031, -12.686], [-0.048, -0.201, -12.257], [-4.727, 2.77, -12.378], [-1.631, 2.531, -12.19], [-6.254, 0.036, -10.554], [-7.898, 2.756, -10.662], [-3.125, 5.418, -10.593], [-9.409, -0.002, -10.433], [-4.756, 2.729, -10.494], [-1.596, 2.665, -10.35], [-7.812, 4.533, -9.873], [-6.345, 1.849, -9.892], [-1.596, 4.527, -9.814], [-4.696, 4.552, -9.875], [-3.203, 1.759, -9.828], [-9.4, 1.831, -9.82], [-7.847, 4.529, -7.904], [-6.31, 1.819, -7.912], [-1.577, 4.541, -7.865], [-4.715, 4.54, -7.9], [-3.168, 1.795, -7.869], [-9.417, 1.815, -7.867], [-1.579, 2.711, -7.328], [-4.733, 2.722, -7.328], [-3.153, 5.439, -7.295], [-6.286, 0.004, -7.331], [-9.425, 5.441, -7.322], [-7.858, 2.725, -7.301], [-6.29, 5.45, -5.43], [-7.862, 2.725, -5.411], [-3.147, 5.442, -5.406], [-4.724, 2.724, -5.428], [0.004, -0.005, -5.424], [-1.575, 2.717, -5.426], [-7.86, 4.542, -4.76], [-9.438, 1.812, -4.764], [-4.723, 4.536, -4.761], [-6.291, 1.814, -4.76], [-1.57, 4.533, -4.764], [-3.15, 1.815, -4.764], [-7.864, 4.54, -2.798], [-9.436, 1.816, -2.798], [-4.718, 4.54, -2.798], [-6.291, 1.816, -2.798], [-1.573, 4.54, -2.798], [-3.145, 1.816, -2.798], [-6.291, 5.448, -2.226], [-7.864, 2.724, -2.226], [-3.145, 5.448, -2.226], [-4.718, 2.724, -2.226], [0.0, 0.0, -2.226], [-1.573, 2.724, -2.226], [-6.291, 5.448, -0.334], [-7.864, 2.724, -0.334], [-3.145, 5.448, -0.334], [-4.718, 2.724, -0.334], [0.0, 0.0, -0.334], [-1.573, 2.724, -0.334], [-7.864, 4.54, 0.334], [-9.436, 1.816, 0.334], [-4.718, 4.54, 0.334], [-6.291, 1.816, 0.334], [-1.573, 4.54, 0.334], [-3.145, 1.816, 0.334], [-7.864, 4.54, 2.3], [-9.436, 1.816, 2.3], [-4.718, 4.54, 2.3], [-6.291, 1.816, 2.3], [-1.573, 4.54, 2.3], [-3.145, 1.816, 2.3], [-6.291, 5.448, 2.872], [-7.864, 2.724, 2.872], [-3.145, 5.448, 2.872], [-4.718, 2.724, 2.872], [0.0, 0.0, 2.872], [-1.573, 2.724, 2.872], [-6.297, 5.446, 4.77], [-7.871, 2.734, 4.76], [-3.14, 5.458, 4.76], [-4.714, 2.723, 4.77], [-0.005, -0.0, 4.775], [-1.57, 2.724, 4.775], [-7.872, 4.541, 5.44], [-9.428, 1.816, 5.433], [-4.707, 4.548, 5.408], [-6.304, 1.824, 5.408], [-1.583, 4.54, 5.433], [-3.139, 1.817, 5.44], [-3.149, 0.01, 7.992], [-7.862, 2.734, 7.991], [-4.693, 4.557, 7.358], [-6.319, 1.832, 7.357], [0.026, 1.813, 7.399], [-1.603, 4.536, 7.398], [-3.137, 1.822, 7.421], [-7.876, 4.546, 7.42], [-4.754, 2.741, 7.914], [-6.26, 0.017, 7.914], [-0.049, -0.001, 7.977], [-1.528, 2.722, 7.978], [-4.837, 2.739, 9.758], [-6.177, 0.016, 9.758], [-0.142, -0.105, 9.844], [-1.437, 2.619, 9.846], [-7.834, 4.755, 10.367], [-3.181, 2.033, 10.371], [-7.828, 2.834, 9.87], [-3.179, 0.107, 9.875], [-1.49, 4.255, 10.864], [-0.099, 1.523, 10.875], [-6.28, 1.763, 10.655], [-4.738, 4.485, 10.658], [-7.815, 0.784, 11.617], [-3.208, 3.509, 11.622], [-0.964, 1.949, 12.506], [-0.65, 4.682, 12.507], [-5.746, 2.092, 12.44], [-5.275, 4.816, 12.444], [-1.957, 0.477, 13.44], [-9.085, 3.204, 13.427], [-6.72, 0.54, 13.322], [-4.308, 3.259, 13.324], [-3.453, 1.58, 14.003], [-7.574, 4.293, 13.977], [-8.173, 1.591, 14.1], [-2.875, 4.319, 14.12], [-5.793, 0.292, 15.022], [-1.064, 0.264, 15.176], [-5.24, 3.011, 15.019], [-0.544, 2.991, 15.169], [-2.031, 4.103, 15.87], [-6.677, 4.125, 15.736], [-4.358, 1.405, 15.76], [-9.008, 1.389, 15.853], [-3.519, 5.206, 16.526], [-8.169, 5.155, 16.455], [-2.882, 2.427, 16.498], [-7.496, 2.46, 16.497], [-5.866, 4.051, 17.528], [-1.279, 4.073, 17.821], [-5.15, 1.321, 17.566], [-0.314, 1.346, 17.825], [-2.073, 2.229, 18.287], [-6.622, 2.403, 18.24], [-4.39, 5.074, 18.262], [-8.959, 4.972, 18.236], [-3.443, 3.506, 19.074], [-8.196, 3.308, 19.033], [-2.892, 0.57, 19.144], [-7.546, 0.814, 19.055]]}}], "notes_on_the_results": {"notes": ["in its cell the two crystals have mixed, so the interface isn't abrupt: the barrier there is that of the mixed layer found, and not of the contact's own crystal and face, and the interface energy includes the heat of that reaction, as far as this thin cell and short search let it go", "the search could add or remove atoms at the chemical potentials given, as if from a reservoir, and the interface energy includes what that gained; had the two crystals been their only source, with pure elements left over or the alloy's proportions shifted, the same cells would give −1.63 J/m², or less if those elements reacted in turn"]}, "run_times": ["structure search with the learned potential PET-MAD, 3 runs (170 to 235 atoms): 495 to 948 s each on 16 vCPUs (AMD EPYC, Intel Xeon).", "r²SCAN relaxation in our DFT code (170 atoms): 442 s on 16 vCPUs (AMD EPYC).", "r²SCAN single point in our DFT code (170 atoms): 852 s on 16 vCPUs (AMD EPYC)."]}